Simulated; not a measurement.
{"formula": "CaH2", "space_group": "Pnma", "property": "relaxed structure and ground state", "method": {"name": "vdW-DF2", "program": "VASP 6.6.1", "in_general": "The crystal is relaxed with density functional theory in VASP, a plane-wave PAW code, using vdW-DF2, a nonlocal van der Waals functional, with spin. DFT starts from a learned potential's guess (PET-MAD or PET-OMat) where that lies near the starting structure, and from the starting structure too where the guess goes far. A few collinear magnetic orders are tried wherever a moment survives, and the relaxation keeps the starting symmetry unless such an order lowers it. All this is at 0 K, for perfectly ordered crystals, without zero-point energy, spin–orbit coupling or a Hubbard U. VASP gives the energies, forces and stresses, and our own optimiser moves the atoms and the cell, with the stress corrected for the finite cutoff."}, "structure": {"cell": {"a": 5.973, "b": 3.585, "c": 6.847}, "sites": [["Ca", "4c", 0.24, 0.25, 0.1106], ["H", "4c", 0.3576, 0.25, 0.4269], ["H", "4c", 0.4737, 0.25, 0.829]], "relaxed_in": "vdW-DF2", "starting_structure": "a measured one from the Crystallography Open Database", "before_relaxation": {"space_group": "Pnma", "cell": {"a": 5.97, "b": 3.602, "c": 6.834}, "sites": [["Ca", "4c", 0.2396, 0.25, 0.1099], ["H", "4c", 0.362, 0.25, 0.428], ["H", "4c", 0.471, 0.25, 0.828]]}}, "values": {"volume_Å3_per_atom": 12.21, "density_g_per_cm3": 1.91, "formation_energy_eV_per_atom": -0.722, "band_gap_eV": 3.47, "least_direct_gap_eV": 4.06, "magnetic_order": "none"}, "measured": ["Measured at 150 K: a = 5.970 Å, b = 3.602 Å and c = 6.834 Å (Lang et al., Journal of the American Chemical Society, 2010; COD 4103660). The relaxed volume is 0.2% smaller. In the measured cell, the relaxed fractional coordinates put every atom within 0.03 Å of its measured place."], "notes_on_the_results": {"notes": ["Relaxed CaH₂: space group Pnma, 12 atoms in the primitive cell, 12.21 Å³ per atom, 1.91 g/cm³", "Neighbours: Ca has 9 H at 2.27 to 2.66 Å. H1 has 4 Ca (2 at 2.27, 1 at 2.28 and 1 at 2.30 Å). H2 has 5 Ca (1 at 2.38, 2 at 2.51 and 2 at 2.66 Å). The shortest Ca–Ca distance is 3.54 Å.", "Formation energy: −0.722 eV per atom, from fcc Ca (space group Fm-3m) and H₂ molecules.", "Magnetism: no moments survive from a start with parallel spins.", "Band gap (vdW-DF2): 3.47 eV, indirect, from a point near k = (0.33, 0, 0) to a point near k = (0.43, 0.37, 0). The least direct gap is 4.06 eV, at a point near k = (0.2, 0, 0.33). Here k is in the reciprocal axes of the conventional cell."]}, "run_times": {"this_calculation": ["VASP, vdW-DF2 single point, 2 runs (12 atoms): 37 s (45 k-points, spin-polarised, light settings) and 38 s (144 k-points) on 16 vCPUs (AMD EPYC).", "The learned potential PET-OMat, finite-difference Hessian to precondition DFT's relaxation (12 atoms): 11 s on 4 vCPUs (AMD EPYC).", "VASP, vdW-DF2 relaxation (12 atoms, 45 k-points, 4 steps): 83 s on 16 vCPUs (AMD EPYC).", "VASP, vdW-DF2 single point with band energies (12 atoms, 60 k-points, bands at 178 k-points): 66 s on 16 vCPUs (AMD EPYC).", "Together these used 60 vCPU-minutes."]}}